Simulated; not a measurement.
{"formula": "ZrV4W", "space_group": "F-43m", "property": "orbital make-up of the electronic states", "method": {"name": "r²SCAN, with Löwdin's projections of the states", "program": "our DFT code", "known_error": "In our tests on 61 crystals, our DFT code and VASP agreed within 0.05 eV on a centre and 1 point on a share nine times in ten, but another choice of orbitals often changes a share by 10 to 60% of itself, and typically moves a centre by 0.1 eV, or by 0.3 for an early metal's d and 0.7 for a metal's p."}, "notes": ["Our DFT code projects the states on free atoms' orbitals, made orthogonal by Löwdin's method, and our own script averages over energy, so counts and shares are approximate.", "A shell's centre is the mean energy of the middle 80% of its filled states, over all its element's atoms, and its marks are the means around their 10% and 90% points. Its count includes its share of the bonds, so a formally empty shell has one too.", "Energies are from the Fermi level, and states are counted down to −17 eV. A shell may have gaps between its marks, so its centre is a mean and needn't be a level. Weight in a distant band can pull a mark far out, and the centre too.", "Densities of states are of both spins, and are converged to about 5%, except beside narrow peaks and in dips. Those at the Fermi level are averaged over about 0.1 eV, so beside a steep edge they take in its tail.", "The rest of the states lies in shells that aren't named, such as most elements' outer s, or in no orbital, as between the atoms. Most metals' empty p shells aren't projected on, so their neighbours' counts and shares take in part of that weight.", "These states are calculated without spin–orbit coupling, which would split W 5d."], "caution": "The crystal's structure or ground state is in some doubt; see the notes after the results.", "values": {"filled_shells": {"Zr 4d": {"electrons_per_atom": 3.2, "centre_eV": -1.41, "lower_mark_eV": -3.3, "upper_mark_eV": -0.3}, "V 3d": {"electrons_per_atom": 4.0, "centre_eV": -1.16, "lower_mark_eV": -2.9, "upper_mark_eV": -0.2}, "W 5d": {"electrons_per_atom": 5.0, "centre_eV": -1.48, "lower_mark_eV": -3.0, "upper_mark_eV": -0.4}}, "states_at_the_fermi_level_per_eV_per_atom": 1.55, "mean_states_per_eV_per_atom_in_ranges_from_the_fermi_level": {"−1.5 to 0 eV": 1.95, "−0.3 to 0 eV": 2.01, "0 to 0.3 eV": 0.67, "0 to 1.5 eV": 0.72}, "shares_at_the_fermi_level_percent": {"V 3d": 62, "W 5d": 9, "Zr 4d": 9, "the rest": 20}, "states_at_the_fermi_level_per_eV_per_atom_of_its_element": {"Zr 4d": 0.8, "V 3d": 1.45, "W 5d": 0.86}}, "structure": {"cell": {"a": 7.142}, "sites": [["Zr", "4a", 0, 0, 0], ["V", "16e", 0.6252, 0.6252, 0.6252], ["W", "4c", 0.25, 0.25, 0.25]], "relaxed_in": "r²SCAN", "starting_structure": "a calculated one from the Alexandria database"}, "ground_state": {"method": "r²SCAN", "program": "our DFT code", "energy_above_hull_meV_per_atom": 60, "magnetic_order": "ferromagnetic", "kind_of_order_is_decided_in_this_method": false}, "notes_on_the_results": {"notes": ["Within 1.5 eV of the Fermi level the density of states, per eV and atom and averaged over about 0.1 eV, is highest (2.73) at −0.70 eV. It stays above half of that from −1.08 to +0.03 eV. Within 1.5 eV of the Fermi level it is lowest (0.23) at +0.30 eV.", "The remaining notes are on the crystal's structure and ground state.", "DFT often gives a metal weak moments that the real one lacks, so this one's may not be real."]}, "run_times": {"this_property": ["Our DFT code, r²SCAN single point with density of states, 2 runs (6 atoms, 9×9×9 k-mesh, 16×16×16 k-mesh for the density of states, spin-polarised): 82 to 89 s each on 4 vCPUs (AMD EPYC).", "Our DFT code, r²SCAN single point with density of states (6 atoms, 13×13×13 k-mesh, 16×16×16 k-mesh for the density of states, spin-polarised): 37 s on 16 vCPUs (AMD EPYC).", "Together these used 21 vCPU-minutes."]}}